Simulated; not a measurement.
{"formula": "Rb2YCu3F12", "space_group": "C2", "property": "refractive index and optical absorption", "method": {"name": "r²SCAN by independent particles, moved to HSE06's gap, without excitons, local fields, phonons or spin–orbit coupling", "program": "dft", "known_error": "We have no test on magnets, and in our tests on 54 other crystals with direct gaps over 1.2 eV, it missed the refractive index measured below the gap by 3% on average."}, "notes": ["HSE06 can hold up moments and open a false gap in a compound of more than divalent copper that is really a metal.", "The onsets share the error of HSE06's gap. In our tests on 44 magnetic insulators of 3d metals, HSE06 missed the measured gap, mostly an edge of absorption, by 0.7 eV on average, and was usually too wide.", "The remaining notes are on the crystal's structure and ground state.", "r²SCAN can choose the wrong magnetic order, or give one to a crystal that really has none."], "caution": "Some of these results are doubtful; see the notes after them.", "values": {"refractive_index_at_long_wavelengths": 1.88, "electronic_permittivity": 3.65, "refractive_index_at_589_nm": 2.64, "refractive_index_at_589_nm_by_polarisation": {"at 22° from a": 1.54, "along b": 2.65, "at 55° from c": 3.73}, "birefringence_at_long_wavelengths": 0.768, "birefringence_at_589_nm": 2.187, "abbe_number": null, "onset_of_direct_absorption_at_1_per_μm_eV": 1.73, "onset_above_band_gap_eV": 0.02, "onset_of_direct_absorption_at_10_per_μm_eV": 1.74, "direct_absorption_at_589_nm_per_μm": 12, "efficiency_of_an_ideal_solar_cell_0.5_μm_thick_by_direct_absorption_percent": 27.1}, "structure": {"cell": {"a": 12.643, "b": 7.172, "c": 7.338, "beta": 122.64}, "sites": [["Rb", "4c", 0.1066, 0, 0.3843], ["Y", "2a", 0, 0.4909, 0], ["Cu", "2b", 0, 0.4835, 0.5], ["Cu", "4c", 0.2499, 0.2379, 0.999], ["F", "4c", 0.0908, 0.4839, 0.3522], ["F", "4c", 0.105, 0.2862, 0.6844], ["F", "4c", 0.1068, 0.6716, 0.6944], ["F", "4c", 0.127, 0.2527, 0.081], ["F", "4c", 0.1287, 0.7261, 0.0873], ["F", "4c", 0.2065, 0.9868, 0.9115]], "relaxed_in": "r²SCAN", "starting_structure": "a calculated one from the Alexandria database"}, "ground_state": {"method": "r²SCAN", "program": "dft", "energy_above_hull_meV_per_atom": 58, "magnetic_order": "antiferromagnetic"}, "notes_on_the_results": {"notes": ["Every transition is moved up by 1.33 eV, which makes the least direct gap 1.73 eV, as in HSE06. The band gap in HSE06 is 1.71 eV, and without phonons nothing is absorbed between the two.", "The transition across r²SCAN's least direct gap is weak: its Kane energy 2|p|²/m is 0.08 eV, as a mean over polarisations. No transition at that point up to 3.0 eV higher has a mean Kane energy of 1 eV. But absorption is strong just above that gap, so the transition across the least direct gap doesn't describe the edge.", "The polarisations' onsets lie close together: their spread, from where one reaches 1 per μm to where all do, is 0.03 eV.", "Up to 9 eV, the mean ε₂, smoothed by 0.1 eV, has 7 peaks, of which the lowest in energy and the most prominent are 6.9 at 1.8 eV, 4.9 at 2.2 eV, 0.92 at 4.0 eV and 0.84 at 6.7 eV.", "Light of 589 nm lies above the direct gap, so the index there is the real part of a complex one, which we haven't tested and which can change fast with the wavelength. The mean index doesn't rise from 656 nm to 486, where it is 1.37 and 0.85, so it has no Abbe number.", "The mean indices, the absorption, its onsets and the efficiency are from n and k averaged over the three principal polarisations, whose permittivities are the eigenvalues of the complex tensor. The electronic permittivity is the mean of those eigenvalues in the static limit, and so needn't be the mean index squared. At 589 nm the three polarisations have indices of 1.55, 2.65 and 3.73, and coefficients 4πk/λ of 0.49, 3.5 and 33 per μm. Where the polarisations differ much, a real film or powder can be far from their mean, depending on its grains' size and orientation.", "Sunlight (AM1.5G) offers 22.1 mA/cm² above the band gap of 1.71 eV, of which a film 500 nm thick on a mirror, with no reflection at its front, absorbs 20.8. With only the radiative loss of a perfect absorber with that gap, a film's efficiency would be 27.1%. That is as uncertain as the absorption near the edge.", "At photon energies where a polarisation has a negative ε₁ and an ε₂ under 0.05, it reflects light and hardly absorbs it, so its k counts as zero in the absorption, the onsets and the efficiency.", "The shift exceeds the gap that it corrects, so the strength of the absorption near the edge is uncertain. Where that absorption is strong, the index is uncertain too, even at long wavelengths. In a magnet one shift for all transitions is crude, and those within an ion's own shell, which colour many such crystals, are missing.", "The remaining notes are on the crystal's structure and ground state.", "The crystal's relaxation began in space group R-3m with 18 atoms in the primitive cell, and didn't keep that symmetry.", "Against the structure on which the magnetic orders were first compared, the lowest one's relaxation strains the crystal by up to 4.2% and shifts atoms by up to 0.16 Å.", "Without a U, the gap in r²SCAN of a compound with moments on an open d shell can be several times too narrow."]}, "run_times": {"this_property": ["HSE06 single point with band energies (36 atoms, 18 k-points, bands at 6 k-points, spin-polarised): 98 s on 32 vCPUs (Intel Xeon).", "r²SCAN single point with independent-particle optics (36 atoms, 200 k-points, 296 bands, k·p interpolation between the k-points, spin-polarised): 3.9 min on 16 vCPUs (AMD EPYC).", "r²SCAN single point with independent-particle optics (36 atoms, 200 k-points, 1 k-point for the optics, 52 empty bands, spin-polarised): 2.0 min on 16 vCPUs (AMD EPYC).", "Together these used 2.4 vCPU-hours."]}}